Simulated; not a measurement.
{"material": "amorphous SiO₂/largely crystalline HfO₂ with an oxide layer of La", "family": "dipole layers between amorphous silica and largely crystalline hafnia", "design": {"dopant": "La", "codopant": null, "share": 50}, "added_cations_1e14_per_cm2": {"La": 7.26}, "method": "Learned potentials made this structure. NEP89 quenched the two films, and PET-MAD relaxed them, and then, with every mass set to 25 u, melted the middle of the stack at 5000 K, held it at 3200 K for 4.5 ps, cooled it to 1400 K in 9 ps and then to 100 K, and relaxed it. r²SCAN at 500 eV (PAW, Γ point, dipole correction) then relaxed it for up to 12 steps, towards 0.12 eV/Å. Atoms tagged 0 stayed where the potentials put them, and those tagged 2 moved as one body. The undoped stacks' and crystalline oxides' values were calculated beforehand in the DFT code, with the same PAW files. A threshold shift is the vacuum step of a blank, which is the same stack with a layer of HfO₂, less this stack's.", "check_against_measurements": "This method missed its check: for six elements, differences between mean shifts were 0.32 V off, where 0.25 was allowed and predicting no change gives 0.44. That supports a large change's direction, and not its size. The other quantities are unchecked.", "limits": "There is no silicon channel, gate metal or fixed charge, and the layer was put at the interface by hand. The potentials have no explicit long-range electrostatics. PET-MAD's energies favour large dipoles more than r²SCAN's do, so it probably exaggerates differences between layers. The slab's free faces can set its gap. The melt's height is fixed by an assumed volume for each oxide, which the added thickness mostly repeats.", "note": "This is one small glass. Its step scatters from glass to glass by 0.6 to 1.2 V, depending on the layer, so only the mean of many is a prediction. A state's shares are as the DFT code divides it among the atoms, and another division would give other shares.", "zero_of_the_shifts": "The blank only adds HfO₂ to HfO₂, which should shift nothing, yet its vacuum step lies 0.26 ± 0.05 V from that of the stack with no layer, for an unknown cause. So the zero of these shifts is unsure by about that much, and those from the blank were mostly more negative than the measured ones.", "threshold_shift_of_all_cells_V": {"mean": -0.573, "standard_error": 0.06, "cells": 127, "mean_from_the_stack_with_no_layer": -0.309}, "r2SCAN": {"vacuum_step_hafnia_less_silica_eV": -0.259, "slab_gap_eV": 4.068, "highest_filled_state_shares": {"Si": 0.01, "O": 0.94, "Hf": 0.01, "La": 0.04}, "lowest_empty_state_shares": {"Si": 0.17, "O": 0.64, "Hf": 0.03, "La": 0.16}, "threshold_shift_V": -1.114, "largest_force_left_eV_per_angstrom": 0.064, "dopants": {"La": {"effective_coordination_number": 5.24, "oxygen_bond_angstrom": 2.411, "share_of_its_oxygens_on_Si": 0.5, "share_of_its_oxygens_on_Hf": 0.54}}, "Si_O_Si_bridges": 41, "oxygens_on_one_Si": 14, "O_O_bonds": 0}, "structure_from_the_learned_potentials": {"cell_angstrom": [10.5, 10.5, 29.0], "elements": "Si Si Si O Si O Si O O O O Si Si Si Si O O Si O Si Si O O Si O Si O O Si O O Si O Si O Si Si O Si Si Si O O O O O O O O Si O O O O Si O O O O O O O O O O O O O O O O O O Hf Hf O O O O O O O O O Hf O O O O O O O O Hf O O O Hf O Hf O O Hf O Hf Hf Hf O O O Hf O O Hf Hf O O Hf O O Hf Hf O O O Hf Hf O O Hf Hf O Hf O O O O Hf Hf O O Hf O O O La O O La O O O O La La O O O La O La La O La", "tags": "10111100011101110101110110100110100001000111000001010100100100000101011121111211211122212221211122121122112222222211222211212111121121211212122111111111111111111111", "positions_angstrom": [[2.99, 7.022, 11.057], [4.583, 10.281, 5.971], [5.711, 5.809, 10.865], [1.088, 0.21, 11.205], [2.53, 1.516, 15.823], [8.368, 4.184, 9.945], [7.96, 3.932, 8.357], [3.571, 0.845, 5.213], [2.392, 4.998, 7.475], [3.574, 0.213, 12.245], [5.881, 6.774, 9.566], [7.252, 3.56, 15.562], [2.43, 1.911, 5.73], [5.114, 0.768, 12.522], [4.802, 2.823, 10.443], [3.09, 0.572, 9.67], [4.439, 0.126, 7.574], [0.403, 6.226, 12.831], [9.932, 1.533, 7.229], [8.599, 5.416, 10.974], [10.064, 10.342, 10.645], [4.452, 6.478, 11.752], [4.771, 2.489, 8.752], [2.646, 10.281, 10.998], [5.604, 4.262, 10.483], [3.667, 1.329, 8.376], [3.129, 6.393, 9.578], [2.744, 3.464, 5.302], [8.448, 7.494, 6.528], [2.285, 2.752, 14.734], [5.181, 1.76, 13.784], [3.612, 7.319, 6.258], [1.732, 6.42, 11.871], [7.721, 10.218, 5.789], [0.664, 5.128, 5.609], [2.115, 6.365, 8.307], [6.062, 6.389, 7.997], [6.676, 2.653, 16.844], [2.249, 4.91, 5.85], [8.604, 1.15, 8.083], [9.87, 1.815, 5.626], [3.577, 3.121, 11.43], [10.408, 8.92, 9.895], [8.91, 6.836, 10.227], [9.361, 3.34, 5.288], [0.924, 1.578, 5.161], [7.606, 2.42, 7.898], [9.434, 7.773, 7.806], [8.337, 8.736, 5.487], [10.006, 7.522, 9.248], [4.711, 6.505, 7.136], [5.965, 9.947, 13.0], [7.852, 10.403, 7.402], [9.215, 10.182, 11.973], [9.651, 4.77, 6.032], [9.295, 4.494, 7.604], [0.692, 6.46, 9.048], [6.132, 10.405, 5.444], [3.072, 6.178, 5.202], [8.201, 2.501, 14.763], [4.128, 8.732, 5.672], [7.008, 7.414, 7.222], [8.808, 6.131, 5.697], [6.715, 4.896, 7.986], [2.352, 7.602, 7.268], [10.078, 7.557, 13.187], [8.712, 0.802, 5.046], [2.864, 8.639, 10.958], [2.51, 1.845, 7.357], [9.227, 0.775, 9.558], [7.151, 5.859, 11.682], [9.796, 5.199, 12.052], [8.539, 1.715, 23.881], [3.198, 6.951, 19.761], [8.195, 0.013, 19.668], [4.474, 7.176, 18.201], [6.884, 0.094, 17.96], [8.508, 3.466, 21.926], [1.91, 8.546, 19.998], [9.577, 3.408, 18.241], [0.854, 8.701, 23.954], [4.456, 8.678, 20.295], [3.708, 6.034, 15.692], [9.662, 8.72, 20.191], [4.663, 5.203, 22.41], [8.542, 8.707, 23.89], [8.506, 10.454, 21.934], [0.793, 4.965, 16.686], [5.783, 3.456, 22.114], [3.293, 1.708, 23.892], [8.511, 6.965, 21.925], [1.809, 6.92, 18.059], [0.538, 6.959, 22.125], [3.286, 3.656, 19.877], [4.113, 1.688, 20.162], [9.646, 5.155, 20.304], [3.294, 8.698, 23.881], [7.252, 6.956, 23.507], [1.961, 5.296, 20.001], [9.918, 5.211, 22.412], [5.644, 9.068, 16.212], [0.353, 8.251, 16.387], [7.247, 3.461, 23.507], [3.259, 6.937, 21.932], [8.213, 6.937, 19.698], [3.144, 10.245, 19.885], [9.919, 8.706, 22.423], [3.253, 10.46, 21.936], [3.254, 3.447, 21.927], [3.292, 5.194, 23.887], [9.919, 1.709, 22.419], [0.852, 1.709, 23.949], [0.849, 5.209, 23.944], [7.25, 10.458, 23.515], [5.739, 8.79, 18.276], [1.553, 0.102, 18.721], [0.531, 3.459, 22.128], [2.003, 10.454, 23.524], [6.103, 8.704, 23.938], [0.532, 10.456, 22.14], [8.266, 3.492, 19.814], [1.818, 6.605, 15.946], [6.098, 5.207, 23.936], [6.818, 7.339, 14.277], [8.539, 5.215, 23.877], [0.477, 5.108, 18.683], [5.353, 1.685, 18.209], [7.023, 1.894, 19.685], [4.641, 3.595, 18.426], [2.002, 6.95, 23.517], [0.444, 8.669, 18.549], [1.588, 3.082, 18.944], [4.662, 1.708, 22.416], [9.73, 6.849, 18.37], [6.1, 1.714, 23.939], [9.648, 1.634, 20.24], [8.626, 9.473, 14.803], [4.67, 8.702, 22.414], [0.275, 1.634, 18.439], [5.778, 10.458, 22.13], [9.566, 10.38, 18.169], [2.003, 3.455, 23.515], [5.784, 6.953, 22.116], [4.433, 5.309, 20.342], [0.874, 5.474, 14.184], [10.404, 3.499, 15.233], [7.159, 7.266, 17.806], [3.845, 1.792, 16.716], [6.994, 0.411, 15.412], [7.135, 8.752, 19.85], [0.946, 1.662, 16.492], [2.218, 7.911, 14.438], [8.231, 4.804, 15.992], [4.572, 8.151, 14.509], [7.835, 8.457, 12.612], [7.223, 5.132, 19.395], [5.614, 1.538, 11.132], [2.532, 0.071, 15.129], [8.508, 7.273, 15.925], [4.384, 10.348, 18.357], [5.581, 5.356, 17.332], [0.6, 9.566, 14.407], [5.914, 4.253, 14.968], [4.0, 3.791, 13.719]]}, "structure_after_r2SCAN": {"cell_angstrom": [10.5, 10.5, 29.0], "elements": "Si Si Si O Si O Si O O O O Si Si Si Si O O Si O Si Si O O Si O Si O O Si O O Si O Si O Si Si O Si Si Si O O O O O O O O Si O O O O Si O O O O O O O O O O O O O O O O O O Hf Hf O O O O O O O O O Hf O O O O O O O O Hf O O O Hf O Hf O O Hf O Hf Hf Hf O O O Hf O O Hf Hf O O Hf O O Hf Hf O O O Hf Hf O O Hf Hf O Hf O O O O Hf Hf O O Hf O O O La O O La O O O O La La O O O La O La La O La", "tags": "10111100011101110101110110100110100001000111000001010100100100000101011121111211211122212221211122121122112222222211222211212111121121211212122111111111111111111111", "positions_angstrom": [[2.929, 7.052, 11.003], [4.583, 10.281, 5.971], [5.649, 5.845, 10.864], [1.01, 0.224, 11.136], [1.993, 1.685, 15.564], [8.308, 4.12, 9.95], [7.96, 3.932, 8.357], [3.571, 0.845, 5.213], [2.392, 4.998, 7.475], [3.42, 0.266, 12.213], [5.862, 6.801, 9.559], [6.814, 3.707, 15.314], [2.43, 1.911, 5.73], [4.916, 0.9, 12.501], [4.702, 2.898, 10.411], [3.042, 0.555, 9.625], [4.439, 0.126, 7.574], [0.273, 6.294, 12.675], [9.932, 1.533, 7.229], [8.514, 5.384, 10.943], [9.988, 10.339, 10.646], [4.377, 6.53, 11.726], [4.771, 2.489, 8.752], [2.561, 10.299, 10.951], [5.517, 4.318, 10.453], [3.667, 1.329, 8.376], [3.146, 6.409, 9.545], [2.744, 3.464, 5.302], [8.448, 7.494, 6.528], [1.749, 2.837, 14.396], [4.876, 1.879, 13.758], [3.612, 7.319, 6.258], [1.631, 6.456, 11.743], [7.721, 10.218, 5.789], [0.664, 5.128, 5.609], [2.115, 6.365, 8.307], [6.062, 6.389, 7.997], [6.188, 2.842, 16.594], [2.249, 4.91, 5.85], [8.604, 1.15, 8.083], [9.87, 1.815, 5.626], [3.404, 3.208, 11.276], [10.288, 8.887, 9.946], [8.828, 6.752, 10.122], [9.361, 3.34, 5.288], [0.924, 1.578, 5.161], [7.606, 2.42, 7.898], [9.434, 7.773, 7.806], [8.337, 8.736, 5.487], [9.966, 7.491, 9.254], [4.711, 6.505, 7.136], [5.785, 10.088, 12.937], [7.852, 10.403, 7.402], [9.155, 10.261, 11.986], [9.651, 4.77, 6.032], [9.295, 4.494, 7.604], [0.694, 6.477, 9.046], [6.132, 10.405, 5.444], [3.072, 6.178, 5.202], [7.779, 2.639, 14.542], [4.128, 8.732, 5.672], [7.008, 7.414, 7.222], [8.808, 6.131, 5.697], [6.715, 4.896, 7.986], [2.352, 7.602, 7.268], [9.845, 7.573, 12.928], [8.712, 0.802, 5.046], [2.814, 8.665, 10.909], [2.51, 1.845, 7.357], [9.19, 0.777, 9.552], [7.094, 5.858, 11.665], [9.734, 5.145, 11.982], [7.949, 1.923, 23.583], [2.659, 7.142, 19.469], [7.648, 0.209, 19.392], [3.955, 7.371, 17.91], [6.344, 0.289, 17.719], [7.919, 3.674, 21.628], [1.37, 8.753, 19.701], [9.029, 3.598, 17.959], [0.264, 8.909, 23.656], [3.899, 8.888, 19.993], [3.312, 6.118, 15.464], [9.107, 8.94, 19.901], [4.074, 5.412, 22.112], [7.953, 8.916, 23.592], [7.916, 10.663, 21.636], [0.188, 5.235, 16.413], [5.193, 3.665, 21.816], [2.703, 1.916, 23.595], [7.922, 7.174, 21.627], [1.31, 7.072, 17.824], [-0.051, 7.168, 21.827], [2.733, 3.857, 19.582], [3.551, 1.888, 19.866], [9.086, 5.358, 20.012], [2.705, 8.907, 23.583], [6.663, 7.165, 23.209], [1.407, 5.482, 19.75], [9.329, 5.42, 22.114], [5.177, 9.246, 15.956], [-0.067, 8.4, 16.141], [6.658, 3.669, 23.209], [2.67, 7.145, 21.635], [7.671, 7.14, 19.422], [2.599, 10.457, 19.581], [9.329, 8.915, 22.126], [2.664, 10.668, 21.638], [2.664, 3.656, 21.629], [2.703, 5.403, 23.589], [9.33, 1.917, 22.121], [0.262, 1.918, 23.651], [0.26, 5.418, 23.647], [6.661, 10.667, 23.217], [5.196, 8.983, 18.017], [0.995, 0.327, 18.457], [-0.059, 3.667, 21.83], [1.414, 10.663, 23.226], [5.514, 8.913, 23.64], [-0.058, 10.665, 21.843], [7.708, 3.681, 19.524], [1.444, 6.759, 15.734], [5.508, 5.416, 23.638], [6.466, 7.453, 14.054], [7.95, 5.424, 23.579], [-0.064, 5.287, 18.423], [4.796, 1.895, 17.923], [6.469, 2.095, 19.416], [4.125, 3.798, 18.162], [1.413, 7.159, 23.219], [-0.076, 8.879, 18.278], [1.042, 3.294, 18.627], [4.072, 1.917, 22.118], [9.211, 7.064, 18.115], [5.51, 1.922, 23.642], [9.088, 1.835, 19.949], [8.271, 9.522, 14.583], [4.081, 8.911, 22.116], [-0.288, 1.844, 18.148], [5.188, 10.666, 21.832], [9.014, 10.581, 17.864], [1.413, 3.663, 23.217], [5.195, 7.162, 21.818], [3.877, 5.515, 20.044], [0.759, 5.562, 14.013], [9.96, 3.694, 14.919], [6.657, 7.468, 17.546], [3.28, 2.072, 16.448], [6.671, 0.526, 15.273], [6.582, 8.95, 19.591], [0.401, 1.85, 16.201], [1.874, 8.05, 14.236], [7.804, 4.945, 15.729], [4.225, 8.279, 14.25], [7.572, 8.561, 12.488], [6.68, 5.332, 19.121], [5.484, 1.635, 11.137], [2.066, 0.218, 14.947], [8.15, 7.358, 15.763], [3.836, 10.552, 18.043], [5.124, 5.538, 17.071], [0.21, 9.687, 14.155], [5.516, 4.443, 14.691], [3.57, 3.92, 13.61]]}, "run_times": ["melt and quench of 2 cells with the learned potential PET-MAD, 64 runs (164 atoms): 2,375 to 5,383 s each on 4 vCPUs (AMD EPYC, Intel Xeon).", "r²SCAN relaxation, 128 runs (164 atoms): 133 to 978 s each on 16 vCPUs (AMD EPYC, Intel Xeon).", "HSE06 single point, 4 runs (164 atoms): 462 to 799 s each on 16 vCPUs (AMD EPYC, Intel Xeon)."]}